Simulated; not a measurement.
{"formula": "Ca2Zn3Ga", "space_group": "Cm", "property": "electric field gradients and quadrupole couplings", "method": {"name": "r²SCAN", "program": "dft", "known_error": "In our tests on 74 crystals, 83 quadrupole couplings of various elements lay typically 10% from the measured ones, and within 25% four times in five, though small ones can be far off."}, "notes": ["The gradients are for atoms at rest. Vzz is the tensor's principal value of largest size. A coupling is the size of eQVzz/h, for the isotope's tabulated quadrupole moment Q (Stone, IAEA, INDC(NDS)-0833, 2021). A site's number counts its element's sites in the structure's order."], "caution": "Some of these results are doubtful; see the notes after them.", "structure": {"cell": {"a": 10.524, "b": 4.453, "c": 7.29, "beta": 133.32}, "sites": [["Ca", "2a", 0, 0, 0], ["Ca", "2a", 0.0893, 0, 0.5924], ["Zn", "2a", 0.3797, 0, 0.5791], ["Zn", "2a", 0.3826, 0, 0.1856], ["Zn", "2a", 0.7097, 0, 0.0227], ["Ga", "2a", 0.709, 0, 0.4033]], "relaxed_in": "r²SCAN", "starting_structure": "a calculated one from the Materials Project"}, "values": {"sites": {"Ca1": {"Vzz_1e21_V_per_m2": 1.07, "asymmetry": 0.12, "isotope": "43Ca", "quadrupole_coupling_size_MHz": 1.06, "highest_NQR_line_MHz": 0.227}, "Ca2": {"Vzz_1e21_V_per_m2": 0.91, "asymmetry": 0.74, "isotope": "43Ca", "quadrupole_coupling_size_MHz": 0.896, "highest_NQR_line_MHz": 0.181}, "Zn1": {"Vzz_1e21_V_per_m2": 5.81, "asymmetry": 0.3, "isotope": "67Zn", "quadrupole_coupling_size_MHz": 17.1, "highest_NQR_line_MHz": 5.05}, "Zn2": {"Vzz_1e21_V_per_m2": 4.86, "asymmetry": 0.16, "isotope": "67Zn", "quadrupole_coupling_size_MHz": 14.3, "highest_NQR_line_MHz": 4.28}, "Zn3": {"Vzz_1e21_V_per_m2": 1.79, "asymmetry": 0.72, "isotope": "67Zn", "quadrupole_coupling_size_MHz": 5.28, "highest_NQR_line_MHz": 1.46}, "Ga": {"Vzz_1e21_V_per_m2": 3.87, "asymmetry": 0.43, "Vzz_axis": "at 83° to its shortest bond (to Zn)", "isotope": "69Ga", "quadrupole_coupling_size_MHz": 16.0, "highest_NQR_line_MHz": 8.24}}}, "ground_state": {"method": "r²SCAN", "program": "dft", "energy_above_hull_meV_per_atom": 0, "magnetic_order": "none"}, "notes_on_the_results": {"notes": ["By Löwdin's projections, Ga's p orbital along the axis of Vzz holds 1.09 electrons, and the two across it 1.11 each on average. These counts move charge from anions to cations, so they compare only between sites with like neighbours, and to about 0.03 electron. In our tests an imbalance of under 0.2 electron followed the gradient poorly.", "At Ca1, Ca2, Zn1, Zn2 and Zn3, a coarser mesh of k-points may change the gradient by up to a quarter, or by 0.04 × 10²¹ V/m² where it is small."]}, "run_times": {"this_property": ["r²SCAN single point with electric field gradients, 2 runs (6 atoms): 18 s (1,440 k-points) and 33 s (3,240 k-points) on 16 vCPUs (AMD EPYC).", "r²SCAN single point (6 atoms, 768 k-points): 47 s on 4 vCPUs (AMD EPYC).", "Together these used 17 vCPU-minutes."]}}